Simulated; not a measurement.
{"material": "amorphous SiO₂/largely crystalline HfO₂ with an oxide layer of 75% Ba and 25% Nb", "family": "dipole layers between amorphous silica and largely crystalline hafnia", "design": {"dopant": "Nb", "codopant": "Ba", "share": 75}, "added_cations_1e14_per_cm2": {"Ba": 5.44, "Nb": 1.81}, "method": "Learned potentials made this structure. NEP89 quenched the two films, and PET-MAD relaxed them, and then, with every mass set to 25 u, melted the middle of the stack at 5000 K, held it at 3200 K for 4.5 ps, cooled it to 1400 K in 9 ps and then to 100 K, and relaxed it. r²SCAN at 500 eV (PAW, Γ point, dipole correction) then relaxed it for up to 12 steps, towards 0.12 eV/Å. Atoms tagged 0 stayed where the potentials put them, and those tagged 2 moved as one body. The undoped stacks' and crystalline oxides' values were calculated beforehand in the DFT code, with the same PAW files. A threshold shift is the vacuum step of a blank, which is the same stack with a layer of HfO₂, less this stack's.", "check_against_measurements": "This method missed its check: for six elements, differences between mean shifts were 0.32 V off, where 0.25 was allowed and predicting no change gives 0.44. That supports a large change's direction, and not its size. The other quantities are unchecked. No measured shift was compared for Ba. No measured shift was compared for Nb.", "limits": "There is no silicon channel, gate metal or fixed charge, and the layer was put at the interface by hand. The potentials have no explicit long-range electrostatics. PET-MAD's energies favour large dipoles more than r²SCAN's do, so it probably exaggerates differences between layers. The slab's free faces can set its gap. The melt's height is fixed by an assumed volume for each oxide, which the added thickness mostly repeats.", "note": "This is one small glass. Its step scatters from glass to glass by 0.6 to 1.2 V, depending on the layer, so only the mean of many is a prediction. A state's shares are as the DFT code divides it among the atoms, and another division would give other shares.", "zero_of_the_shifts": "The blank only adds HfO₂ to HfO₂, which should shift nothing, yet its vacuum step lies 0.26 ± 0.05 V from that of the stack with no layer, for an unknown cause. So the zero of these shifts is unsure by about that much, and those from the blank were mostly more negative than the measured ones.", "threshold_shift_of_all_cells_V": {"mean": -1.18, "standard_error": 0.075, "cells": 127, "mean_from_the_stack_with_no_layer": -0.92}, "r2SCAN": {"vacuum_step_hafnia_less_silica_eV": -0.077, "slab_gap_eV": 4.002, "highest_filled_state_shares": {"Si": 0.0, "O": 0.92, "Hf": 0.04, "Nb": 0.0, "Ba": 0.03}, "lowest_empty_state_shares": {"Si": 0.28, "O": 0.68, "Hf": 0.0, "Nb": 0.0, "Ba": 0.04}, "threshold_shift_V": -1.171, "largest_force_left_eV_per_angstrom": 0.058, "dopants": {"Ba": {"effective_coordination_number": 5.77, "oxygen_bond_angstrom": 2.724, "share_of_its_oxygens_on_Si": 0.35, "share_of_its_oxygens_on_Hf": 0.5}, "Nb": {"effective_coordination_number": 4.37, "oxygen_bond_angstrom": 1.901, "share_of_its_oxygens_on_Si": 0.0, "share_of_its_oxygens_on_Hf": 0.6}}, "Si_O_Si_bridges": 47, "oxygens_on_one_Si": 3, "O_O_bonds": 0}, "structure_from_the_learned_potentials": {"cell_angstrom": [10.5, 10.5, 30.0], "elements": "Si O O O O O O Si O Si O O Si O Si Si O O O O O O O Si O Si Si Si O Si O O Si O Si O O O Si Si O O O O O O Si Si O O O O O O Si Si O O O O O Si Si O O O O Si O Si O Si Hf O O Hf O O Hf Hf Hf O O Hf O O Hf O O O O O O Hf Hf O O Hf O O O O O O O O Hf O O Hf O O Hf Hf O O Hf O O O O O O Hf O Hf O O O Hf O O O Hf Hf Hf Hf O O O O O Hf Hf O O O O Nb O Ba Ba O Ba O Nb Ba Ba O Ba O O O", "tags": "1110101010101110100110010101011000111110100101100001110011010011010000012111122211122211212122121112111211122212212212112221211112122121212122221111111111111111111", "positions_angstrom": [[7.466, 4.095, 12.046], [3.024, 10.173, 11.282], [8.733, 4.351, 13.002], [4.388, 4.452, 6.282], [0.917, 8.183, 11.827], [7.135, 4.186, 6.214], [2.367, 3.165, 11.609], [8.097, 5.47, 6.59], [6.898, 2.632, 12.34], [2.338, 1.19, 6.026], [6.308, 1.387, 10.042], [5.652, 2.505, 7.659], [5.883, 7.553, 9.801], [7.187, 6.612, 9.95], [0.454, 0.933, 12.752], [0.326, 8.301, 8.651], [8.695, 9.119, 11.935], [5.387, 7.601, 8.259], [7.51, 8.94, 7.193], [6.609, 0.071, 12.365], [0.582, 5.528, 13.792], [2.685, 3.723, 7.994], [7.8, 0.941, 7.783], [0.811, 3.197, 11.089], [9.202, 10.196, 5.637], [6.071, 1.44, 11.654], [0.176, 9.542, 5.969], [10.0, 5.296, 12.664], [9.549, 5.746, 5.889], [3.045, 1.436, 11.544], [9.324, 6.671, 12.099], [5.148, 8.707, 5.997], [6.307, 1.23, 8.431], [0.181, 9.492, 7.583], [1.626, 9.467, 10.966], [6.392, 5.25, 12.364], [9.694, 8.094, 9.79], [4.884, 6.972, 10.991], [7.37, 5.158, 9.292], [5.132, 10.328, 6.254], [10.374, 2.326, 12.083], [1.743, 5.409, 6.054], [5.978, 4.854, 8.496], [0.268, 4.727, 11.286], [0.517, 6.892, 7.861], [3.231, 1.692, 9.859], [5.585, 6.645, 12.523], [0.481, 6.482, 6.287], [0.49, 7.967, 5.501], [2.345, 2.781, 5.568], [3.814, 0.568, 5.708], [6.434, 8.987, 10.324], [1.662, 8.77, 9.491], [2.085, 1.186, 12.976], [2.765, 4.144, 6.424], [6.256, 7.944, 6.929], [7.794, 4.124, 10.445], [4.481, 6.411, 13.62], [8.501, 5.274, 8.165], [4.55, 1.688, 12.139], [6.557, 0.323, 5.591], [7.849, 10.387, 6.522], [7.085, 9.143, 11.798], [0.457, 0.042, 11.318], [1.267, 0.123, 5.396], [0.862, 2.727, 9.536], [5.297, 0.058, 7.879], [2.272, 2.344, 8.739], [1.971, 1.234, 7.61], [5.749, 4.013, 7.105], [7.004, 6.656, 6.31], [9.802, 8.04, 11.42], [9.96, 2.234, 24.168], [4.635, 7.521, 20.739], [6.858, 3.953, 20.736], [0.427, 5.798, 20.454], [9.849, 7.537, 20.462], [3.562, 3.982, 24.595], [2.119, 7.481, 23.073], [4.71, 5.731, 24.161], [2.82, 3.967, 18.835], [1.914, 9.206, 18.977], [7.134, 7.503, 20.929], [9.958, 5.733, 24.177], [5.96, 5.732, 22.576], [6.002, 0.481, 24.542], [0.371, 2.279, 20.474], [4.13, 2.491, 19.443], [8.81, 7.484, 24.604], [7.084, 5.879, 18.863], [8.813, 0.49, 24.603], [1.87, 0.493, 20.947], [8.811, 3.982, 24.598], [4.708, 9.228, 24.167], [0.473, 9.238, 20.41], [0.709, 9.226, 22.592], [5.485, 3.505, 16.83], [8.452, 4.196, 19.071], [1.816, 3.969, 20.832], [0.753, 3.984, 24.541], [4.363, 9.212, 18.834], [4.286, 5.397, 19.369], [9.856, 0.443, 20.637], [3.237, 9.23, 22.779], [9.748, 4.125, 20.705], [9.721, 9.357, 18.646], [3.171, 7.397, 19.366], [8.489, 2.234, 22.779], [0.753, 0.483, 24.542], [7.375, 7.483, 23.07], [1.768, 5.854, 18.938], [3.561, 7.481, 24.594], [9.96, 9.232, 24.179], [5.894, 5.879, 20.486], [8.488, 9.235, 22.792], [3.234, 5.732, 22.778], [8.405, 0.43, 19.109], [0.716, 2.232, 22.586], [4.62, 0.39, 20.716], [7.145, 0.496, 20.906], [0.708, 5.736, 22.59], [3.24, 2.23, 22.785], [6.002, 3.988, 24.542], [5.781, 2.074, 20.49], [3.562, 0.479, 24.598], [5.798, 9.202, 20.434], [9.339, 2.325, 19.072], [3.282, 0.505, 17.198], [2.526, 4.019, 16.923], [7.376, 0.484, 23.075], [1.854, 7.468, 20.972], [8.487, 5.734, 22.789], [6.001, 7.478, 24.538], [8.461, 7.606, 18.715], [7.373, 3.984, 23.07], [3.125, 0.546, 19.308], [4.708, 2.231, 24.174], [2.05, 8.894, 15.828], [5.962, 2.238, 22.591], [6.736, 1.86, 18.736], [0.752, 7.484, 24.551], [5.962, 9.227, 22.585], [2.124, 3.981, 23.069], [2.125, 0.48, 23.071], [6.559, 7.943, 12.78], [5.102, 8.961, 15.716], [1.626, 2.086, 18.891], [8.353, 0.772, 17.066], [3.624, 9.091, 16.741], [3.532, 7.222, 17.353], [5.822, 6.106, 16.464], [2.561, 5.918, 12.051], [8.208, 3.803, 17.034], [3.851, 2.345, 15.258], [7.141, 9.226, 18.945], [6.981, 2.383, 16.812], [0.501, 0.382, 16.576], [7.593, 9.697, 15.155], [10.225, 0.428, 14.056], [1.054, 6.167, 16.352], [8.217, 7.571, 16.808], [6.397, 1.533, 15.289], [9.669, 5.726, 18.676]]}, "structure_after_r2SCAN": {"cell_angstrom": [10.5, 10.5, 30.0], "elements": "Si O O O O O O Si O Si O O Si O Si Si O O O O O O O Si O Si Si Si O Si O O Si O Si O O O Si Si O O O O O O Si Si O O O O O O Si Si O O O O O Si Si O O O O Si O Si O Si Hf O O Hf O O Hf Hf Hf O O Hf O O Hf O O O O O O Hf Hf O O Hf O O O O O O O O Hf O O Hf O O Hf Hf O O Hf O O O O O O Hf O Hf O O O Hf O O O Hf Hf Hf Hf O O O O O Hf Hf O O O O Nb O Ba Ba O Ba O Nb Ba Ba O Ba O O O", "tags": "1110101010101110100110010101011000111110100101100001110011010011010000012111122211122211212122121112111211122212212212112221211112122121212122221111111111111111111", "positions_angstrom": [[7.459, 4.15, 12.036], [2.999, 10.197, 11.281], [8.742, 4.404, 12.972], [4.388, 4.452, 6.282], [0.85, 8.298, 11.832], [7.135, 4.186, 6.214], [2.326, 3.231, 11.531], [8.097, 5.47, 6.59], [6.866, 2.696, 12.286], [2.338, 1.19, 6.026], [6.284, 1.421, 10.028], [5.652, 2.505, 7.659], [5.894, 7.594, 9.784], [7.202, 6.661, 9.914], [0.358, 0.998, 12.575], [0.326, 8.301, 8.651], [8.647, 9.189, 11.872], [5.387, 7.601, 8.259], [7.51, 8.94, 7.193], [6.558, 0.126, 12.327], [0.644, 5.577, 13.62], [2.685, 3.723, 7.994], [7.8, 0.941, 7.783], [0.775, 3.273, 10.995], [9.202, 10.196, 5.637], [6.029, 1.5, 11.639], [0.176, 9.542, 5.969], [9.993, 5.346, 12.568], [9.549, 5.746, 5.889], [3.002, 1.467, 11.516], [9.289, 6.725, 12.056], [5.148, 8.707, 5.997], [6.307, 1.23, 8.431], [0.181, 9.492, 7.583], [1.601, 9.516, 10.927], [6.383, 5.306, 12.36], [9.681, 8.118, 9.768], [4.881, 6.994, 10.931], [7.367, 5.191, 9.288], [5.132, 10.328, 6.254], [10.3, 2.405, 11.943], [1.743, 5.409, 6.054], [5.978, 4.854, 8.496], [0.212, 4.798, 11.152], [0.517, 6.892, 7.861], [3.228, 1.698, 9.846], [5.549, 6.689, 12.468], [0.481, 6.482, 6.287], [0.49, 7.967, 5.501], [2.345, 2.781, 5.568], [3.814, 0.568, 5.708], [6.41, 9.042, 10.281], [1.673, 8.733, 9.49], [1.976, 1.255, 12.874], [2.765, 4.144, 6.424], [6.256, 7.944, 6.929], [7.799, 4.182, 10.444], [4.4, 6.46, 13.516], [8.501, 5.274, 8.165], [4.502, 1.747, 12.109], [6.557, 0.323, 5.591], [7.849, 10.387, 6.522], [7.038, 9.202, 11.764], [0.443, 0.135, 11.128], [1.267, 0.123, 5.396], [0.846, 2.752, 9.463], [5.297, 0.058, 7.879], [2.272, 2.344, 8.739], [1.971, 1.234, 7.61], [5.749, 4.013, 7.105], [7.004, 6.656, 6.31], [9.753, 8.103, 11.399], [9.969, 2.697, 23.719], [4.666, 7.98, 20.292], [6.887, 4.412, 20.305], [0.447, 6.243, 20.018], [9.874, 7.992, 20.034], [3.571, 4.446, 24.146], [2.129, 7.944, 22.624], [4.72, 6.194, 23.712], [2.855, 4.425, 18.407], [1.934, 9.662, 18.515], [7.163, 7.97, 20.457], [9.968, 6.196, 23.727], [5.969, 6.195, 22.127], [6.011, 0.944, 24.093], [0.407, 2.734, 20.032], [4.165, 2.947, 18.991], [8.82, 7.947, 24.154], [7.116, 6.325, 18.443], [8.823, 0.953, 24.154], [1.894, 0.944, 20.491], [8.821, 4.445, 24.149], [4.718, 9.691, 23.717], [0.503, 9.698, 19.97], [0.719, 9.689, 22.142], [5.521, 3.94, 16.467], [8.479, 4.637, 18.64], [1.843, 4.423, 20.384], [0.762, 4.448, 24.092], [4.388, 9.665, 18.384], [4.318, 5.849, 18.933], [9.877, 0.906, 20.223], [3.247, 9.693, 22.33], [9.771, 4.57, 20.275], [9.742, 9.822, 18.238], [3.195, 7.855, 18.936], [8.498, 2.697, 22.33], [0.763, 0.946, 24.092], [7.384, 7.946, 22.62], [1.802, 6.305, 18.515], [3.571, 7.944, 24.144], [9.97, 9.695, 23.729], [5.916, 6.332, 20.047], [8.498, 9.698, 22.343], [3.243, 6.194, 22.328], [8.434, 0.9, 18.712], [0.726, 2.695, 22.136], [4.644, 0.85, 20.261], [7.157, 0.957, 20.463], [0.717, 6.199, 22.14], [3.25, 2.693, 22.335], [6.012, 4.451, 24.092], [5.797, 2.541, 20.053], [3.572, 0.942, 24.148], [5.813, 9.666, 19.977], [9.404, 2.777, 18.626], [3.299, 0.942, 16.747], [2.553, 4.491, 16.506], [7.386, 0.947, 22.626], [1.872, 7.941, 20.524], [8.496, 6.197, 22.339], [6.011, 7.941, 24.088], [8.476, 8.051, 18.359], [7.382, 4.447, 22.62], [3.157, 1.005, 18.862], [4.718, 2.694, 23.724], [2.031, 9.313, 15.403], [5.972, 2.701, 22.142], [6.797, 2.36, 18.332], [0.762, 7.946, 24.102], [5.972, 9.69, 22.135], [2.133, 4.444, 22.619], [2.135, 0.943, 22.621], [6.515, 7.988, 12.723], [5.074, 9.359, 15.247], [1.664, 2.531, 18.444], [8.387, 1.258, 16.674], [3.619, 9.517, 16.294], [3.545, 7.662, 16.926], [5.831, 6.5, 16.11], [2.523, 6.028, 11.869], [8.244, 4.271, 16.598], [3.864, 2.824, 14.925], [7.158, 9.7, 18.481], [7.028, 2.827, 16.399], [0.541, 0.836, 16.25], [7.623, 10.046, 14.976], [10.067, 0.474, 13.822], [1.025, 6.663, 16.022], [8.29, 7.968, 16.443], [6.391, 1.943, 14.93], [9.699, 6.172, 18.264]]}, "run_times": ["melt and quench of 2 cells with the learned potential PET-MAD, 64 runs (163 atoms): 2,901 to 10,385 s each on 4 vCPUs (AMD EPYC, Intel Xeon).", "r²SCAN relaxation, 127 runs (163 atoms): 127 to 1,508 s each on 16 vCPUs (AMD EPYC, Intel Xeon).", "HSE06 single point, 4 runs (163 atoms): 476 to 915 s each on 16 vCPUs (AMD EPYC, Intel Xeon)."]}